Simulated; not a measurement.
{"formula": "Al2S3", "space_group": "R-3c", "property": "relaxed structure and formation energy", "method": {"name": "r²SCAN", "program": "dft", "known_error": "On compounds other than oxides and halides in our tests, it missed measured formation enthalpies by 0.06 eV per atom and volumes by 1.6% on average. Its competing phases and elements may have used any of our builds. Put on one zero, their energies agreed within 0.13 meV per atom in nine of ten, but about one magnetic run in fifty ended in another state."}, "notes": ["A learned potential took the relaxation's first steps, and DFT finished it. No distortion of lower symmetry was looked for, except any that an order of spins or orbitals brings, so the crystal may be unstable against one.", "The hull is built from a list of measured and predicted phases of these elements, in the same method. Most of those were relaxed by a learned potential and then loosely by DFT, which in a few left the potential's cell as it was.", "The formation energy is relative to fcc Al and orthorhombic S₈.", "A real form can lie above another if it is made at high pressure or temperature. DFT can also misrank two forms, as r²SCAN puts rutile above anatase, and hcp Co above bcc.", "The gap in r²SCAN is typically 20 to 30% too narrow, by our tests."], "values": {"formation_energy_eV_per_atom": -1.206, "energy_above_hull_meV_per_atom": 38, "cohesive_energy_eV_per_atom": 4.42, "band_gap_eV": 2.88, "gap_is_direct": false, "least_direct_gap_eV": 3.18, "density_g_per_cm3": 2.89, "volume_Å3_per_atom": 17.24, "magnetic_order": "none", "dimensions_of_bonding": 3, "is_polar": false, "nearest_neighbours_Å": {"Al–S": 2.38}, "neighbours": {"Al": "6 S (3 at 2.38 and 3 at 2.46 Å) [AlS₆ octahedron, angles 81 to 100°]", "S": "4 Al (2 at 2.38 and 2 at 2.46 Å)"}, "shortest_distances_of_other_pairs_Å": {"Al–Al": 3.23}, "lowest_mixture_of_other_formulas": [{"formula": "Al11S16", "space_group": "P-4m2", "share_of_atoms": 0.982, "formation_energy_eV_per_atom": -1.198, "structure_is_by_analogy": true}, {"formula": "S", "share_of_atoms": 0.018}], "energy_above_that_mixture_meV_per_atom": -29}, "measured": ["Measured on Al2S3 (wurtzite): band gap 4.1 eV (298 K).", "Measured on Al2S3 (P61): band gap 4.1 eV.", "Measured on Al2S3 (P61): cohesive energy 4.59 eV per atom (heats of formation).", "Measured: density 2.36 g/cm³ (γ).", "Measured on Al2S3 (P61): formation enthalpy -724 kJ/mol (single crystal, 298 K).", "Measured on Al2S3 (P61): formation enthalpy -172.9 kcal/mol, or -1.5 eV/atom (298 K, combustion microbomb calorimetry).", "Measured on Al2S3 (P61): formation enthalpy -172.9 kcal/mol (298 K, combustion microbomb calorimetry)."], "structure": {"cell": {"a": 6.04, "c": 16.372}, "sites": [["Al", "12c", 0, 0, 0.1514], ["S", "18e", 0.3066, 0, 0.25]], "relaxed_in": "r²SCAN", "before_relaxation": {"source": "a calculated one from the Materials Project", "space_group": "R-3c", "cell": {"a": 6.034, "c": 16.352}, "sites": [["Al", "12c", 0, 0, 0.1515], ["S", "18e", 0.3067, 0, 0.25]]}}, "notes_on_the_results": {"notes": ["Through its 6 S, Al shares a face with 1 Al, edges with 3 Al, and corners with 9 Al (Al–S–Al 121 to 133°).", "The crystal lies 38 meV per atom above another structure of this formula, one from the Materials Project in space group I4_1/amd. That structure has a formation energy of −1.244 eV per atom and 18.6 Å³ per atom, and is listed with 40 atoms in its primitive cell. On its own mesh of k-points, that structure's gap is 2.1 eV in r²SCAN. The Materials Project or the COD lists a sample in that space group.", "The relaxed crystal is itself among the listed phases, one from the Materials Project, and the Materials Project or the COD lists a sample in its space group.", "No moments survive from a start with parallel spins.", "The band gap is indirect, from a point near k = (0.11, 0.11, 0) to a point near k = (0, 0, 1.07). The least direct gap lies at a point near k = (0, 0.02, 0.98). Here k is in the reciprocal axes of the conventional cell."]}, "run_times": {"relaxation_and_ground_state": ["r²SCAN single point, 2 runs (10 atoms): 4 s (6×6×6 k-mesh) and 8 s (4×4×4 k-mesh, spin-polarised) on 4 vCPUs.", "r²SCAN relaxation (10 atoms, 4×4×4 k-mesh, 6 steps): 7 s on 4 vCPUs (Intel Xeon 6975P-C).", "r²SCAN single point with band energies, 3 runs (10 atoms, 4×4×4 k-mesh): from 3 s (bands at 14 k-points) to 6 s (bands at 62 k-points) on 4 vCPUs (AMD EPYC), summing to 14 s.", "Together these used 2.2 vCPU-minutes."]}}